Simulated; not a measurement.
{"material": "amorphous As₄₄Ge₂₅Se₃₁", "family": "selector and phase-change alloys", "design": {"base": "As", "second": "Se", "second_percent": 31, "third": "Ge", "third_percent": 25, "fourth": null, "fourth_percent": 0}, "nominal_atomic_percent": {"As": 44.0, "Ge": 25.0, "Se": 31.0}, "method": "One cell of this glass, which learned potentials quenched from the melt and DFT then relaxed. One cell's values scatter about the glass's. The melts were cooled under a load, which was chosen to bring six trial glasses near their measured densities. So fast a quench leaves more disorder than a real glass has, and the composition may really crystallise or unmix. VASP then calculated the cells in r²SCAN+rVV10 at one k-point, without spin. A cell counts as relaxed if no force is over 0.15 eV/Å. A learned potential proposes how the ions follow a strain or a field, and directions in which it slides are pinned. That can leave one cell's modulus a fifth too high. The moduli are Voigt's averages, an upper bound. Neighbours are counted within 0.4 Å of the sum of their covalent radii but not across four-membered rings, and their means are over the atoms. The mean bond length averages each kind of bond's median. The formation energy is from the elements' crystals and molecules, whose runs had their own cutoff and k-meshes, with no correction. The electrons' responses are plain r²SCAN's. The spectrum is of independent electrons on a finer mesh, with the empty bands raised by HSE06's shift. Tauc's line is fitted where α is 100,000 to 400,000 per cm. The index is at 1550 nm, from that spectrum alone. The index leaves out the defects' absorption, below the Tauc gap or under 0.25 eV in r²SCAN. A nearly gapless cell's index can be a fifth from the others'.", "check_against_measurements": {"summary": "Against measurements on chalcogenide films and glasses, this method's mean error, and its root-mean-square error in a change, were: density 3% low and 4% (32 cases, and 1 with no value); Young's modulus 14% low and 20% (32 cases); index 7% high and 11% (18 cases); dielectric constant κ 4% high and 24% (8 cases, and 2 with no value); Tauc gap 22% low and 29% (27 cases). Over amorphous materials of all sorts, they were 1% high and 2% for 50 bond lengths, and 1% high and 13% for 53 coordination numbers. Between like materials the Tauc gap did no better than predicting no change. There were too few cases to judge dielectric constant κ. No formation energy or thermal conductivity was compared.", "properties": {"density": {"bar": "met", "least_change_taken_as_resolved": "10%"}, "Young's modulus": {"bar": "missed, with an error in a change of 20%, against a bar of 13% and 44% for predicting no change", "least_change_taken_as_resolved": "22%"}, "refractive index": {"bar": "missed, with an error in a change of 11%, against a bar of 3.5% and 22% for predicting no change", "least_change_taken_as_resolved": "13%"}, "mean bond length": {"bar": "missed, with an error in a change of 2.7% among films, against a bar of 2% and 22% for predicting no change", "least_change_taken_as_resolved": "4%"}, "mean coordination number": {"bar": "missed, with an error in a change of 13% (15% among films), against a bar of 10% and 69% for predicting no change", "least_change_taken_as_resolved": "17%"}}, "failed": {"Tauc gap, between like materials": "an error in a change of 29%, against a bar of 9% and 24% for predicting no change"}}, "atoms_in_the_cell": {"As": 44, "Ge": 25, "Se": 31}, "density_g_per_cm3": 4.687, "youngs_modulus_gpa": 30.149, "mean_coordination": 2.92, "mean_bond_length_angstrom": 2.455, "formation_energy_ev_per_atom": -0.041, "static_dielectric_constant": 13.237, "refractive_index": 3.412, "tauc_gap_ev": 0.959, "bulk_modulus_gpa": 21.769, "shear_modulus_gpa": 11.877, "electronic_dielectric_constant": 10.32, "hse06_gap_between_levels_at_gamma_ev": 1.122, "failures": [], "structure_from_the_learned_potential": {"cubic_cell_side_angstrom": 13.902, "positions_angstrom": {"As": [[12.832, 9.132, 4.027], [0.353, 5.256, 4.26], [2.96, 3.715, 0.082], [2.853, 3.469, 2.558], [0.462, 6.789, 6.238], [9.017, 13.201, 1.598], [5.262, 3.174, 2.988], [4.686, 1.043, 4.152], [1.796, 11.374, 3.113], [12.271, 10.294, 1.915], [8.719, 8.992, 2.845], [8.422, 1.717, 1.728], [5.081, 7.724, 1.866], [11.782, 12.483, 3.074], [5.477, 4.235, 5.202], [3.791, 2.572, 5.929], [8.54, 2.236, 4.131], [11.135, 5.74, 7.487], [11.325, 8.199, 7.327], [12.604, 6.821, 10.811], [7.476, 7.77, 4.697], [10.612, 5.81, 9.854], [6.981, 0.54, 4.903], [3.521, 9.326, 0.843], [5.031, 8.324, 4.316], [1.321, 8.45, 1.393], [2.423, 5.859, 3.019], [9.375, 11.225, 4.943], [5.593, 11.392, 2.994], [8.785, 1.476, 11.795], [11.087, 3.568, 10.639], [3.077, 8.892, 7.374], [8.98, 8.585, 8.134], [6.344, 8.942, 10.062], [7.63, 9.638, 6.29], [12.59, 8.787, 9.386], [0.007, 1.799, 2.44], [1.394, 9.045, 3.816], [13.456, 4.898, 7.547], [13.126, 13.662, 1.303], [2.751, 6.435, 7.103], [0.54, 1.285, 10.71], [0.589, 10.81, 1.01], [0.49, 5.565, 9.702]], "Ge": [[9.527, 6.775, 2.128], [2.411, 9.5, 9.755], [11.179, 4.687, 13.357], [13.896, 12.525, 4.352], [7.679, 0.328, 7.435], [12.519, 6.78, 3.321], [5.581, 8.638, 7.68], [4.868, 3.259, 11.162], [6.366, 5.974, 13.573], [3.964, 6.174, 4.948], [13.54, 3.593, 10.893], [2.926, 1.612, 11.303], [10.645, 2.647, 0.997], [7.721, 12.476, 3.581], [5.898, 6.507, 10.031], [4.433, 13.599, 8.422], [10.235, 2.344, 8.704], [9.835, 10.074, 13.849], [1.014, 12.682, 7.969], [10.604, 0.888, 4.843], [7.086, 12.824, 0.133], [7.347, 3.16, 10.521], [3.817, 8.087, 12.547], [6.671, 9.589, 1.66], [10.76, 9.738, 10.778]], "Se": [[2.713, 1.349, 13.68], [5.018, 12.966, 1.289], [1.514, 8.387, 11.657], [11.655, 0.782, 13.695], [9.295, 10.697, 9.19], [13.367, 11.639, 6.507], [10.419, 6.019, 4.214], [3.054, 12.564, 6.796], [9.701, 8.181, 12.24], [11.147, 11.492, 12.3], [11.473, 2.251, 6.715], [5.424, 3.575, 13.599], [0.937, 11.409, 9.963], [6.804, 0.104, 12.001], [8.181, 3.531, 8.32], [3.883, 5.306, 10.52], [8.064, 5.107, 1.329], [6.247, 6.251, 7.705], [0.656, 0.917, 4.573], [4.481, 10.106, 11.018], [9.728, 0.313, 9.897], [11.866, 2.901, 3.066], [0.611, 1.124, 8.338], [3.799, 13.386, 10.698], [4.876, 2.003, 8.021], [7.681, 5.452, 11.387], [7.152, 10.487, 13.357], [11.708, 6.804, 0.983], [9.712, 12.965, 6.555], [6.344, 12.275, 8.118], [13.612, 4.144, 13.216]]}}, "structure_relaxed_by_dft": {"cubic_cell_side_angstrom": 13.887, "positions_angstrom": {"As": [[12.801, 9.116, 4.019], [0.387, 5.214, 4.226], [2.953, 3.734, 0.111], [2.853, 3.478, 2.58], [0.437, 6.747, 6.182], [9.044, 13.201, 1.54], [5.266, 3.104, 2.989], [4.695, 0.985, 4.19], [1.828, 11.346, 3.147], [12.316, 10.26, 1.857], [8.741, 8.989, 2.817], [8.436, 1.718, 1.73], [5.096, 7.661, 1.878], [11.805, 12.483, 2.939], [5.512, 4.204, 5.197], [3.83, 2.536, 5.974], [8.663, 2.177, 4.154], [11.042, 5.772, 7.507], [11.3, 8.233, 7.321], [12.562, 6.84, 10.856], [7.502, 7.843, 4.681], [10.561, 5.846, 9.885], [7.047, 0.514, 4.897], [3.531, 9.296, 0.888], [5.051, 8.322, 4.304], [1.33, 8.396, 1.433], [2.45, 5.868, 3.005], [9.469, 11.157, 4.885], [5.627, 11.364, 3.006], [8.76, 1.514, 11.831], [11.077, 3.591, 10.67], [2.859, 8.789, 7.475], [8.923, 8.634, 8.036], [6.177, 8.902, 9.936], [7.717, 9.815, 6.176], [12.555, 8.785, 9.392], [0.057, 1.801, 2.328], [1.385, 9.019, 3.857], [13.356, 4.911, 7.53], [13.2, 13.625, 1.186], [2.681, 6.334, 7.109], [0.6, 1.369, 10.642], [0.674, 10.787, 0.988], [0.445, 5.65, 9.658]], "Ge": [[9.533, 6.762, 2.113], [2.197, 9.482, 9.835], [11.182, 4.686, 13.319], [13.874, 12.525, 4.302], [7.679, 0.266, 7.438], [12.525, 6.744, 3.303], [5.395, 8.627, 7.52], [4.907, 3.233, 11.164], [6.35, 6.082, 13.61], [3.973, 6.159, 4.962], [13.553, 3.658, 10.87], [2.985, 1.603, 11.31], [10.66, 2.639, 0.964], [7.787, 12.444, 3.549], [5.768, 6.473, 9.981], [4.416, 13.53, 8.42], [10.256, 2.332, 8.736], [9.89, 10.152, 0.003], [0.975, 12.7, 7.955], [10.702, 0.755, 4.901], [7.069, 12.802, 0.127], [7.377, 3.217, 10.539], [3.661, 8.026, 12.571], [6.671, 9.555, 1.635], [10.752, 9.744, 10.791]], "Se": [[2.741, 1.362, 13.702], [5.03, 12.965, 1.335], [1.316, 8.477, 11.818], [11.697, 0.819, 13.604], [9.247, 10.682, 9.242], [13.292, 11.692, 6.486], [10.401, 6.014, 4.215], [3.03, 12.472, 6.806], [9.758, 8.208, 12.321], [11.142, 11.538, 12.268], [11.515, 2.15, 6.793], [5.42, 3.67, 13.596], [0.812, 11.502, 9.99], [6.784, 0.096, 11.969], [8.179, 3.505, 8.328], [3.797, 5.184, 10.44], [8.037, 5.11, 1.348], [6.155, 6.21, 7.673], [0.756, 0.912, 4.468], [4.343, 10.016, 11.033], [9.708, 0.335, 9.957], [11.907, 2.9, 2.997], [0.796, 1.205, 8.276], [3.782, 13.342, 10.714], [4.982, 1.928, 8.024], [7.601, 5.506, 11.359], [7.116, 10.451, 13.326], [11.711, 6.797, 0.971], [9.727, 12.894, 6.584], [6.31, 12.196, 8.095], [13.63, 4.213, 13.215]]}}, "run_times": ["melt and quench on a learned NEP in LAMMPS, and an anneal on PET-MAD-S 1.6, 6 runs (100 atoms): 844 to 955 s each on 4 vCPUs (AMD EPYC, Intel Xeon).", "r²SCAN+rVV10 relaxation in VASP, 6 runs (100 atoms): 279 to 1,085 s each on 16 vCPUs (AMD EPYC, Intel Xeon).", "r²SCAN response to a field in VASP, 3 runs (100 atoms): 2,195 to 3,409 s each on 16 vCPUs (AMD EPYC).", "r²SCAN+rVV10 force constants in VASP, 3 runs (100 atoms): 525 to 722 s each on 16 vCPUs (AMD EPYC).", "r²SCAN+rVV10 elastic constants in VASP, 6 runs (100 atoms): 613 to 1,067 s each on 16 vCPUs (AMD EPYC).", "HSE06 levels in VASP, 4 runs (100 atoms): 157 to 270 s each on 16 vCPUs (AMD EPYC, Intel Xeon).", "r²SCAN optical spectrum in VASP, 4 runs (100 atoms): 385 to 721 s each on 16 vCPUs (AMD EPYC, Intel Xeon).", "r²SCAN response to a field in VASP, with no result: 91 s on 16 vCPUs (AMD EPYC)."]}